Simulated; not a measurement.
{"formula": "Ge4TeSe3", "space_group": "R3m", "property": "surface energy and band edges", "of": {"face": "(1 0 -1 1)", "terminations": ["Ge, with Ge at 0.08 Å and 2 Se at 0.25 Å beneath it as cut", "TeSe, with 2 Ge at 0.24 Å beneath it as cut"]}, "method": {"name": "r²SCAN+rVV10 on a slab", "program": "dft"}, "notes": ["The slab's two sides differ, so its energy and stress are their means, and any pair of numbers is in the order of the terminations.", "The slab is bare and stoichiometric. A learned potential (PET-OMat) chose its cut.", "The values leave out spin–orbit coupling.", "The remaining notes are on the crystal's structure and ground state.", "The ground state's two gaps alone don't show whether spin–orbit coupling has inverted the bands.", "With spin–orbit coupling a gap in r²SCAN+rVV10 is usually too narrow, unless the bands are inverted, so it needn't be nearer the real one than the gap without."], "caution": "Some of these results are doubtful; see the notes after them.", "structure": {"cell": {"a": 7.955, "c": 10.702}, "sites": [["Ge", "3a", 0, 0, 0], ["Ge", "9b", 0.1599, 0.8401, 0.3338], ["Te", "3a", 0, 0, 0.5296], ["Se", "9b", 0.1672, 0.8328, 0.8763]], "relaxed_in": "r²SCAN+rVV10", "starting_structure": "an ordered model of a disordered alloy, made by putting other elements into a structure from the Materials Project or the Crystallography Open Database and relaxing it with the learned potential PET-OMat", "slab": {"atoms": 32, "thickness_A": 23.2, "surface_cell": {"a": 5.82, "b": 5.82, "gamma": 93.7}}}, "values": {"mean_surface_energy_J_per_m2": null, "ionisation_energy_eV": null, "electron_affinity_eV": null}, "ground_state": {"method": "r²SCAN+rVV10", "program": "dft", "energy_above_hull_meV_per_atom": 65, "magnetic_order": "none"}, "notes_on_the_results": {"notes": ["As cut, the slab seems to have an electric field inside, from a polar cut or from charge that passes between its sides, and it wasn't relaxed. Another termination of this face needn't have one. Such a field tilts a slab's levels, and makes its energy depend on its thickness. So its figures are unreliable, and none is given as a value.", "The cut breaks 3.0 Ge–Se (2.66 Å) and 3.0 Ge–Te (2.81 Å) bonds per nm², besides 5.9 Ge–Se (3.24 Å) contacts, for the two new faces together.", "The remaining notes are on the crystal's structure and ground state.", "In r²SCAN+rVV10, a gap as narrow as this crystal's is often half the real one, or less."], "on_the_method": {"known_error": "None applies, since it gives no value."}}, "run_times": {"this_property": ["The learned potential PET-OMat, first guess at the structure, which DFT may not use (8 atoms): 8 s on 4 vCPUs (AMD EPYC).", "The learned potential PET-OMat, screening and relaxations of candidate slabs, 5 runs (at most 128 atoms): from 45 s (1 face) to 3.8 min (12 faces) on 16 vCPUs, summing to 8.7 min.", "r²SCAN+rVV10 single point, 21 runs: from 10 s (8 atoms, 168 k-points) to 3.8 min (80 atoms, 35 k-points, cell with vacuum) on 16 vCPUs (AMD EPYC), summing to 23 min.", "r²SCAN+rVV10 single point, 5 runs: from 17 s (8 atoms, 150 k-points) to 31 s (8 atoms, 210 k-points) on 4 vCPUs (AMD EPYC), summing to 2.0 min.", "r²SCAN+rVV10 relaxation in a fixed cell, 2 runs (12 k-points, cell with vacuum, 6 steps): 43 s (24 atoms) and 43 s (40 atoms) on 16 vCPUs (AMD EPYC).", "r²SCAN+rVV10 single point with band energies (40 atoms, 20 k-points, bands at 29 k-points, cell with vacuum): 91 s on 16 vCPUs (AMD EPYC).", "r²SCAN+rVV10 single point with band energies (8 atoms, 108 k-points, bands at 1 k-point): 10 s on 4 vCPUs (AMD EPYC).", "HSE06 single point with band energies, 3 runs (8 atoms, 108 k-points, bands at 3 k-points): 34 to 50 s each on 16 vCPUs (AMD EPYC), summing to 2.2 min.", "HSE06 single point (24 atoms, 6 k-points, cell with vacuum): 8.5 min on 16 vCPUs (AMD EPYC).", "Together these used 12 vCPU-hours.", "These runs were for 9 cuts of its faces together."]}}